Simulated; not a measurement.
{"material": "amorphous Sb₁₉Si₁₈Te₆₃", "nominal_atomic_percent": {"Sb": 19.0, "Si": 18.0, "Te": 63.0}, "how_its_cells_were_made": "A learned potential (a NEP) cooled 6 melts of about 100 atoms (starting temperature 1200 K) at 0.7 K/ps, under 0.3 GPa, and another, PET-MAD, annealed them. VASP, in r²SCAN+rVV10 without spin, then relaxed each glass's atoms and volume at 0 K. The melts were cooled under a load, which was chosen to bring six trial glasses near their measured densities. So fast a quench leaves more disorder than a real glass has, and the composition may really crystallise or unmix.", "cell": "Number 6 of 6. One cell's values scatter about the glass's.", "atoms_in_the_cell": {"Sb": 20, "Si": 18, "Te": 64}, "structure": {"method": "A learned potential's quench, last relaxed in r²SCAN+rVV10 by our DFT code.", "cubic_cell_side_angstrom": 15.246, "positions_angstrom": {"Sb": [[5.24, 13.03, 5.09], [10.89, 9.15, 5.35], [12.51, 0.65, 12.42], [3.54, 5.44, 6.44], [13.38, 10.15, 14.74], [2.62, 7.39, 9.66], [6.92, 5.9, 8.02], [4.46, 10.85, 3.12], [14.04, 3.01, 5.96], [8.82, 13.79, 7.89], [5.43, 10.98, 11.05], [2.61, 9.16, 4.93], [0.24, 5.92, 0.03], [11.62, 4.2, 2.98], [1.85, 9.84, 12.48], [5.57, 3.81, 11.9], [7.77, 10.15, 8.13], [7.27, 12.04, 14.25], [9.7, 14.9, 0.13], [6.69, 15.04, 3.39]], "Si": [[2.81, 13.86, 5.02], [3.7, 14.35, 9.43], [2.6, 0.83, 2.06], [7.83, 9.32, 2.15], [2.3, 2.69, 13.95], [12.54, 4.47, 12.06], [1.33, 14.19, 9.76], [14.92, 11.64, 4.81], [2.13, 0.44, 6.39], [9.36, 3.05, 12.75], [10.06, 8.6, 1.98], [10.38, 0.95, 3.28], [9.24, 4.68, 10.99], [1.82, 13.99, 2.91], [10.0, 1.35, 5.52], [13.93, 12.14, 11.68], [5.95, 6.55, 3.74], [6.55, 8.12, 0.63]], "Te": [[8.62, 11.75, 5.91], [10.84, 3.74, 5.77], [0.1, 9.41, 3.65], [11.2, 6.3, 10.96], [7.12, 13.31, 11.21], [13.02, 6.7, 1.12], [4.55, 12.12, 8.55], [4.22, 8.88, 0.7], [7.31, 3.25, 14.14], [14.56, 13.69, 3.35], [11.43, 3.6, 14.16], [6.91, 14.82, 15.08], [12.74, 1.56, 2.72], [14.9, 4.55, 8.21], [10.07, 12.29, 14.22], [14.68, 12.64, 14.05], [3.5, 4.74, 9.49], [1.66, 2.71, 5.29], [2.1, 2.28, 11.42], [0.96, 6.66, 6.92], [11.23, 15.09, 7.13], [15.03, 5.21, 12.5], [0.76, 15.14, 12.01], [2.71, 12.26, 1.35], [0.57, 11.77, 9.96], [1.69, 11.93, 6.3], [12.9, 2.61, 10.4], [3.95, 8.03, 12.18], [0.97, 2.76, 2.35], [8.99, 3.52, 8.78], [3.16, 0.46, 14.88], [6.72, 4.73, 5.31], [7.15, 6.1, 11.29], [0.72, 8.87, 14.97], [11.69, 10.3, 2.83], [4.55, 1.71, 3.42], [6.79, 8.88, 4.44], [14.09, 5.14, 4.11], [6.92, 1.95, 10.03], [12.49, 13.82, 10.47], [9.18, 7.69, 7.88], [12.64, 10.0, 12.01], [4.13, 1.01, 7.84], [3.7, 12.01, 12.98], [10.49, 7.69, 14.89], [15.18, 7.47, 10.87], [4.96, 15.14, 11.54], [3.42, 4.85, 14.31], [9.7, 0.67, 11.97], [7.92, 8.8, 13.86], [0.08, 0.02, 7.82], [7.16, 11.71, 1.89], [3.37, 6.6, 3.6], [6.88, 5.76, 1.52], [9.96, 6.87, 3.84], [8.78, 2.43, 2.1], [7.52, 0.92, 5.98], [10.0, 13.79, 2.78], [12.91, 11.68, 6.42], [9.64, 11.55, 9.71], [15.14, 2.75, 14.81], [13.7, 9.61, 8.06], [12.98, 7.53, 6.32], [4.86, 7.89, 7.32]]}}, "density": {"method": "The volume that VASP's r²SCAN+rVV10 gave after the learned potential's quench.", "known_error": "It was about 4% under the measured density in 32 chalcogenide glasses and films.", "g_per_cm3": 5.2}, "thermal_conductivity": {"method": "Calculated by the harmonic theory of Allen and Feldman, in r²SCAN+rVV10 without spin, by our plane-wave PAW DFT code. That relaxed the cell's atoms again at its volume, to 0.003 eV/Å, and found its force constants by perturbation theory, at 300 eV and Γ. They were interpolated to 4×4×4 wavevectors. The long-ranged forces of the Born charges are left out in this cell, where the filled and empty levels at that k-point, which may be a defect's, lie within 0.5 eV, and the levels there are smeared by 0.05 eV. A mode's diffusivity sums its couplings to the others by the heat flux, and we gave that sum's delta function a Gaussian's standard deviation of 0.3 meV, which is four spacings of the lower half of the modes. The modes have Bose–Einstein statistics, and the structure is frozen at every temperature. Anharmonicity, the long free paths of sound waves, any electrons' heat and a film's interfaces are left out.", "known_error": "It usually reads low, and it failed its check on changes. For about 35 chalcogenide glasses and films at room temperature, it gave a median of about 0.75 of the measured value, and 0.6 to 1.15 for eight in ten. Most bulk selenides read about 0.7, as did Ge₂Sb₂Te₅, the best-measured film, while one laboratory's films and two Te-rich glasses mostly read high. It followed the changes among bulk Ge–Ga–Se glasses, but among like tellurides it did worse than assuming none. Other temperatures are unchecked, and many such glasses soften or crystallise below 600 K.", "at_300_k_w_per_m_k": 0.127, "along_x_y_and_z_at_300_k_w_per_m_k": [0.133, 0.131, 0.117], "by_temperature_w_per_m_k": {"100 K": 0.12, "150 K": 0.124, "200 K": 0.126, "250 K": 0.127, "300 K": 0.127, "400 K": 0.128, "500 K": 0.128, "600 K": 0.128}}, "run_times": ["r²SCAN+rVV10 relaxation, perturbation theory and Allen–Feldman sums in our DFT code (102 atoms): 2,860 s on 16 vCPUs (AMD EPYC)."]}